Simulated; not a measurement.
{"formula": "SrBi2SnO6", "space_group": "R3", "property": "effective masses", "method": {"name": "r²SCAN without spin–orbit coupling or phonons, as the bare bands' conductivity masses, averaged over each edge's carriers at 300 K", "program": "Our DFT code and BoltzTraP2 26.3.1"}, "notes": ["A carrier's mass is the harmonic mean over directions.", "The distance to the next band is the least at one k-point, among the states within 0.1 eV of the edge.", "Spin–orbit coupling on its heavy atoms can change the masses markedly.", "Coordinates of k are in the reciprocal axes of the conventional cell.", "The remaining notes are on the crystal's structure and ground state.", "With spin–orbit coupling a gap in r²SCAN is usually too narrow, so it needn't be nearer the real one than the gap without."], "caution": "Some of these results are doubtful; see the notes after them.", "structure": {"cell": {"a": 6.002, "c": 15.032}, "sites": [["Sr", "3a", 0, 0, 0], ["Bi", "3a", 0, 0, 0.2215], ["Bi", "3a", 0, 0, 0.7227], ["Sn", "3a", 0, 0, 0.5153], ["O", "9b", 0.0041, 0.4045, 0.7881], ["O", "9b", 0.0768, 0.6665, 0.281]], "relaxed_in": "r²SCAN", "starting_structure": "a calculated one from the Alexandria database"}, "values": {"electron_mass_mₑ": 1.2, "electron_masses_by_direction_mₑ": {"in the ab plane": 1.6, "along c": 0.84}, "electron_density_of_states_mass_mₑ": 3.2, "effective_density_of_conduction_states_at_300_K_per_cm3": 1.4e+20, "conduction_bottom_at": "zone-boundary point k = (0, 0.5, 1)", "distance_to_the_next_conduction_band_eV": 0.55, "hole_mass_mₑ": 13, "hole_masses_by_direction_mₑ": {"in the ab plane": 11, "along c": 18}, "hole_density_of_states_mass_mₑ": 16, "effective_density_of_valence_states_at_300_K_per_cm3": 1.7e+21, "valence_top_at": "Γ", "distance_to_the_next_valence_band_eV": 0.16}, "ground_state": {"method": "r²SCAN", "program": "our DFT code", "energy_above_hull_meV_per_atom": 87, "magnetic_order": "none"}, "repeats": [{"of": "a calculation of effective masses", "report": ["Carrier masses, on the structure that our DFT code relaxed, by BoltzTraP2 on VASP's bands in r²SCAN without spin–orbit coupling, whose gap is 3.38 eV. They are averaged over the carriers in all of a band edge's valleys at 300 K, with one relaxation time. Below, k is in the reciprocal axes of the conventional cell.", "Electrons, whose edge lies at the zone-boundary point k = (0, 0.5, 1): 1.56 mₑ in the ab plane and 0.84 along c, with a harmonic mean of 1.22. Their density-of-states mass, with all bands and valleys, is 3.21 mₑ. At the edge's own wavevector, the next band lies 0.75 eV higher. Among the states within 0.1 eV of the edge, that vertical distance falls to about 0.55 eV.", "Holes, whose edge lies at Γ: 11.0 mₑ in the ab plane and 18.0 along c, with a harmonic mean of 12.7. Their density-of-states mass, with all bands and valleys, is 16.1 mₑ. At the edge's own wavevector, the next band lies 0.91 eV lower. Among the states within 0.1 eV of the edge, that vertical distance falls to about 0.16 eV.", "Each run chooses its own uniform k-mesh, which here has 343 points, so part of any difference from another run may be the mesh's."], "run_times": {"this_calculation": ["BoltzTraP2, band interpolation and Boltzmann transport (10 atoms, 3 bands, 576 irreducible k-points): 6 s on 4 vCPUs (Intel Xeon)."]}}], "notes_on_the_results": {"notes": ["With spin–orbit coupling the valence top is at a point near k = (0.08, 0, 0.33), so the holes' masses may differ from these.", "The remaining notes are on the crystal's structure and ground state.", "Without spin–orbit coupling, a wide gap in r²SCAN of an oxide of Bi is typically within about 10% of the measured edge of absorption."], "on_the_method": {"known_error": "We have no test on bands as narrow as its holes', whose masses depend strongly on the functional, and whose real carriers often hop as small polarons."}}, "run_times": {"this_property": ["Our DFT code, r²SCAN single point with band energies, 2 runs (10 atoms, 4×4×4 k-mesh): 8 s (bands at 1 k-point) and 15 s (bands at 60 k-points) on 4 vCPUs (AMD EPYC).", "Our DFT code, r²SCAN single point with band energies, 4 runs (10 atoms, 4×4×4 k-mesh): from 16 s (bands at 320 k-points) to 18 s (bands at 292 k-points) on 16 vCPUs (AMD EPYC), summing to 68 s.", "BoltzTraP2, band interpolation and Boltzmann transport (10 atoms, 3 bands, 576 irreducible k-points): 5 s on 4 vCPUs (Intel Xeon).", "Together these used 20 vCPU-minutes."]}}